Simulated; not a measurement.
{"formula": "CdZn4Te5", "space_group": "P3m1", "property": "Seebeck coefficient against doping and temperature", "of": {"carriers": "electrons"}, "method": {"name": "Boltzmann equation at a constant relaxation time, on r²SCAN's bands with spin–orbit coupling and without rVV10", "program": "The DFT code and BoltzTraP2 26.3.1", "known_error": "In our only tests with gaps over 1 eV in r²SCAN, on three oxides and TiCoSb, whose gaps reach 2.2 eV, it fell short of all 14 measured coefficients, typically by a third. Our checks add no k-points between the lines that a note describes, so a value can occasionally be off by several times what they show, above all where many bands cross near an edge, as in a supercell."}, "notes": ["Each mass is that of one parabolic band with as many electrons and the same conductivity or Seebeck coefficient.", "The values without an axis are for grains of all orientations side by side.", "While one sign of carrier conducts, the coefficient depends on how the relaxation time changes with energy, and not on its length. The second set of values has scattering in proportion to the density of states, which in doped crystals missed measurements by more, nearly always falling short, and sometimes had the wrong sign.", "Doping only moves the Fermi level in the static crystal's bands, which is crude at 10²¹ per cm³. Phonon drag and polarons are left out, and whether the crystal can be so doped or so heated isn't calculated.", "The remaining notes are on the crystal's structure and ground state.", "The gap in r²SCAN+rVV10 is typically 20 to 30% too narrow, by our tests.", "With spin–orbit coupling a gap in r²SCAN+rVV10 is usually too narrow, so it needn't be nearer the real one than the gap without."], "caution": "The crystal's structure or ground state is in some doubt; see the notes after the results.", "structure": {"cell": {"a": 4.34, "c": 35.983}, "sites": [["Cd", "1a", 0, 0, 0], ["Cd", "1a", 0, 0, 0.2073], ["Zn", "1a", 0, 0, 0.4069], ["Zn", "1a", 0, 0, 0.602], ["Zn", "1a", 0, 0, 0.7971], ["Zn", "1b", "1/3", "2/3", 0.1017], ["Zn", "1b", "1/3", "2/3", 0.3093], ["Zn", "1b", "1/3", "2/3", 0.5044], ["Zn", "1b", "1/3", "2/3", 0.6995], ["Zn", "1b", "1/3", "2/3", 0.8944], ["Te", "1a", 0, 0, 0.0779], ["Te", "1a", 0, 0, 0.2852], ["Te", "1a", 0, 0, 0.4802], ["Te", "1a", 0, 0, 0.6754], ["Te", "1a", 0, 0, 0.8705], ["Te", "1b", "1/3", "2/3", 0.1748], ["Te", "1b", "1/3", "2/3", 0.3827], ["Te", "1b", "1/3", "2/3", 0.5778], ["Te", "1b", "1/3", "2/3", 0.7729], ["Te", "1b", "1/3", "2/3", 0.9675]], "relaxed_in": "r²SCAN+rVV10", "starting_structure": "a calculated one from the Alexandria database"}, "values": {"net_doping_per_cm3": [1e+18, 1e+19, 1e+20, 1e+21], "seebeck_coefficient_microvolt_per_K": {"300 K": [-223, -80, -39, null], "600 K": [-327, -159, -79, null], "900 K": [-411, -232, -130, null]}, "seebeck_coefficient_with_scattering_by_density_of_states_microvolt_per_K": {"300 K": [-172, -25, -12, null], "600 K": [-252, -77, -15, null], "900 K": [-312, -128, -22, null]}, "seebeck_coefficient_by_axis_microvolt_per_K": {"a": {"300 K": [-228, -92, -39, null], "600 K": [-343, -177, -80, null], "900 K": [-430, -250, -135, null]}, "c": {"300 K": [-214, -49, -37, null], "600 K": [-285, -100, null, null], "900 K": [-342, -156, null, null]}}, "conductivity_over_relaxation_time_1e18_per_ohm_m_s": {"300 K": [0.22, 1.8, 10, null], "600 K": [0.18, 1.6, 10, null], "900 K": [0.15, 1.3, 9.5, null]}, "conductivity_over_relaxation_time_by_axis_1e18_per_ohm_m_s": {"a": {"300 K": [0.22, 1.9, 15, null], "600 K": [0.19, 1.8, 14, null], "900 K": [0.17, 1.6, 13, null]}, "c": {"300 K": [0.22, 1.5, 2.2, null], "600 K": [0.15, 1.1, 2.4, null], "900 K": [0.098, 0.76, 2.5, null]}}, "undoped_seebeck_coefficient_microvolt_per_K": {"600 K": -616, "900 K": -444}, "undoped_seebeck_coefficient_with_scattering_by_density_of_states_microvolt_per_K": {"600 K": -916, "900 K": -617}, "undoped_seebeck_coefficient_by_axis_microvolt_per_K": {"a": {"600 K": -480, "900 K": -383}, "c": {"600 K": -1076, "900 K": -726}}, "undoped_conductivity_over_relaxation_time_1e18_per_ohm_m_s": {"600 K": 2.1e-05, "900 K": 0.0016}, "undoped_conductivity_over_relaxation_time_by_axis_1e18_per_ohm_m_s": {"a": {"600 K": 2.5e-05, "900 K": 0.002}, "c": {"600 K": 1.5e-05, "900 K": 0.00089}}, "undoped_carriers_of_each_sign_per_cm3": {"600 K": 91000000000000.0, "900 K": 8700000000000000.0}, "fermi_level_above_the_conduction_band_bottom_eV": {"300 K": [0.01, 0.12, 0.37, null], "600 K": [-0.06, 0.09, 0.35, null], "900 K": [-0.16, 0.04, 0.31, null]}, "conductivity_mass_in_electron_masses": {"300 K": [0.13, 0.16, 0.27, null], "600 K": [0.16, 0.18, 0.28, null], "900 K": [0.19, 0.21, 0.3, null]}, "seebeck_mass_in_electron_masses": {"300 K": [0.12, 0.13, 0.28, null], "600 K": [0.14, 0.15, 0.29, null], "900 K": [0.18, 0.2, 0.36, null]}, "highest_power_factor_over_relaxation_time_1e10_W_per_m_K2_s": {"300 K": 1.7, "600 K": 12, "900 K": 37}, "doping_at_that_power_factor_per_cm3": {"300 K": 2e+20, "600 K": 2e+20, "900 K": 3e+20}, "seebeck_coefficient_at_that_power_factor_microvolt_per_K": {"300 K": -30, "600 K": -77, "900 K": -122}, "with_a_coefficient_of_at_least_100_microvolt_per_K": {"highest_power_factor_over_relaxation_time_1e10_W_per_m_K2_s": {"300 K": 1.3, "600 K": 5.0}, "doping_at_that_power_factor_per_cm3": {"300 K": 3e+18, "600 K": 4e+19}, "seebeck_coefficient_at_that_power_factor_microvolt_per_K": {"300 K": -137, "600 K": -101}}, "gap_of_these_bands_eV": 1.18}, "ground_state": {"method": "r²SCAN+rVV10", "program": "dft", "energy_above_hull_meV_per_atom": 18, "magnetic_order": "none"}, "notes_on_the_results": {"notes": ["The bands have a gap of 1.18 eV, against a gap of 1.45 eV without spin–orbit coupling.", "The sums count the calculated bands' states within 1.2 eV of the band edges, with BoltzTraP2's limit on the Fermi function's argument (fd._FD_XMAX) set to 60. For the second set, our script finds the mean squared velocity at each energy in bins of 0.005 meV, on up to eight randomly shifted k-meshes.", "BoltzTraP2 interpolated the bands from 262 k-points that symmetry leaves distinct, and misses further points near the edges by about 1 meV. The crystal's lattice planes lie up to 36.0 Å apart, so each k-point near a band edge was put on a line of 16 across the zone, at right angles to those planes. As a check, the sums were repeated with lines of half as many, and with a Fourier series that is smoother from one line to the next, each time with other random shifts. That changes the given tables of Seebeck coefficients and conductivities by 5% or less, with a coefficient's size taken as at least 86 μV/K and at most 500. Any that it changes by over 5%, or doesn't give, is null, as is an axis's coefficient wherever its conductivity is. So is any mass or power factor that rests on one, or itself changes by over 10%, or whose best doping isn't settled.", "The undoped values hang on the gap, and the coefficient above all on the assumption that electrons and holes have the same relaxation time. At 600 and 900 K they hold only for a perfect crystal, since a real one's defects can outnumber so few carriers. At 300 K so few carriers cross the gap that they aren't given.", "A Seebeck coefficient is also null where the Fermi level would lie over 0.5 eV beyond the gap, which wasn't calculated.", "The highest power factor is sought among the dopings of 10¹⁷ to 10²¹ per cm³ that give the coefficient the carriers' own sign, and leave the Fermi level within 0.5 eV of the gap. At 300, 600 and 900 K it is still rising at one of those limits. At 300 and 600 K its coefficient is under 100 μV/K in size, so the carriers' own conduction of heat would leave a poor thermoelectric.", "The remaining notes are on the crystal's structure and ground state.", "The ground state's band edges weren't searched for again with spin–orbit coupling, so its gap with that may be too wide."]}, "run_times": {"this_property": ["r²SCAN single point, 2 runs (20 atoms): 44 s (144 k-points) and 70 s (27 k-points) on 4 vCPUs (Intel Xeon).", "r²SCAN single point with band energies, 2 runs (20 atoms, 27 k-points): 14 s (bands at 6 k-points) and 49 s (bands at 26 k-points) on 4 vCPUs.", "r²SCAN+SOC single point with band energies, 3 runs (20 atoms, 27 k-points): from 65 s (bands at 13 k-points) to 2.5 min (bands at 42 k-points) on 16 vCPUs (Intel Xeon), summing to 5.0 min.", "r²SCAN+SOC single point with band energies, 2 runs (20 atoms, 27 k-points, bands at 113 k-points): 3.6 to 4.0 min each on 16 vCPUs (Intel Xeon).", "BoltzTraP2, band interpolation and Boltzmann transport, 3 runs (20 atoms, 48 bands): from 59 s (138 irreducible k-points) to 4.6 min (262 irreducible k-points) on 4 vCPUs (Intel Xeon), summing to 9.4 min.", "Together these used 4.2 vCPU-hours."]}}